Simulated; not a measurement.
{"formula": "Ni", "space_group": "Fm-3m", "property": "relaxed structure and ground state", "method": {"name": "optB88-vdW", "program": "VASP 6.6.1", "in_general": "The crystal is relaxed with density functional theory in VASP, a plane-wave PAW code, using optB88-vdW, a nonlocal van der Waals functional, with spin. DFT starts from a learned potential's guess (PET-MAD or PET-OMat) where that lies near the starting structure, and from the starting structure too where the guess goes far. A few collinear magnetic orders are tried wherever a moment survives, and the relaxation keeps the starting symmetry unless such an order lowers it. All this is at 0 K, for perfectly ordered crystals, without zero-point energy, spin–orbit coupling or a Hubbard U. VASP gives the energies, forces and stresses, and our own optimiser moves the atoms and the cell, with the stress corrected for the finite cutoff.", "caveats": ["This functional's exchange is a GGA's, which makes a magnetic insulator's gap far too narrow, or closes it. In our test rev-vdW-DF2 gave NiCl₂ 1.0 eV, where HSE06 gave 4.2."]}, "notes": ["This functional's exchange is a GGA's, which makes a magnetic insulator's gap far too narrow, or closes it. In our test rev-vdW-DF2 gave NiCl₂ 1.0 eV, where HSE06 gave 4.2."], "structure": {"cell": {"a": 3.512}, "sites": [["Ni", "4a", 0, 0, 0]], "relaxed_in": "optB88-vdW", "starting_structure": "a measured one from the Crystallography Open Database", "before_relaxation": {"space_group": "Fm-3m", "cell": {"a": 3.524}, "sites": [["Ni", "4a", 0, 0, 0]]}}, "values": {"volume_Å3_per_atom": 10.83, "density_g_per_cm3": 9.0, "formation_energy_eV_per_atom": 0.0, "band_gap_eV": 0.0, "magnetic_order": "ferromagnetic", "net_spin_moment_μB_per_formula_unit": 0.6, "largest_atomic_spin_moment_μB": 0.64}, "measured": ["Measured at 293 K: a = 3.524 Å (Suh et al., Journal of Materials Science, 1988; COD 9013024). The relaxed volume is 1.0% smaller."], "notes_on_the_results": {"notes": ["Relaxed Ni: space group Fm-3m, 1 atom in the primitive cell, 10.83 Å³ per atom, 9.00 g/cm³", "Neighbours: Ni has 12 Ni at 2.48 Å [cuboctahedron].", "Formation energy: 0.000 eV per atom, from ferromagnetic fcc Ni (space group Fm-3m).", "Magnetism: ferromagnetic, with a net moment of 0.60 μB per formula unit (μ₀M = 0.646 T). The moments within atomic spheres, whose radii are about 0.4 of each atom's shortest bond and so grow with it, are Ni 0.64 μB.", "This is the lowest state found from seven collinear starts. On the structure relaxed from parallel spins, rougher runs with fewer k-points give the states these energies in meV per Ni, by the share of Ni–Ni pairs that are opposed: parallel, 0; 1/4 at 2.48 Å (0.5 μB on Ni), +44; no moments, +54; 1/3 at 2.48 Å (0.3 μB on Ni), +56. With each relaxed and with the full k-points, the best other state lies 56 meV per Ni higher. An order that turns over less often, as with two layers up and two down, or unevenly, as with one spin in four, lies closer to parallel spins, at +44 meV per Ni in the rougher runs, but isn't counted as the best other state. The list leaves out further states, from +56 up.", "Band gap (optB88-vdW): none, so it is a metal. The density of states at the Fermi level, averaged over about 0.1 eV, is 1.72 per eV per atom. Its spin polarisation is 80%, in favour of the minority spin."]}, "run_times": {"this_calculation": ["VASP, optB88-vdW single point, 9 runs (light settings): from 8 s (1 atom, 15×15×15 k-mesh) to 50 s (4 atoms, 1,024 k-points, spin-polarised) on 16 vCPUs, summing to 4.4 min.", "The learned potential PET-OMat, finite-difference Hessian to precondition DFT's relaxation, 3 runs (1 atom): 8 to 9 s each on 4 vCPUs (Intel Xeon), summing to 25 s.", "VASP, optB88-vdW relaxation, 3 runs (1 atom, 3 steps): from 39 s (21×21×21 k-mesh) to 83 s (16×16×16 k-mesh, spin-polarised) on 16 vCPUs (AMD EPYC), summing to 2.8 min.", "VASP, optB88-vdW single point with band energies (1 atom, 21×21×21 k-mesh, bands at 298 k-points, spin-polarised): 34 s on 16 vCPUs (AMD EPYC).", "Together these used 2.1 vCPU-hours."]}}